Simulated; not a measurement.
{"formula": "Ca2AlNbO6", "space_group": "P2_1/c", "property": "effective masses", "method": {"name": "r²SCAN without spin–orbit coupling or phonons, as the bare bands' conductivity masses, averaged over each edge's carriers at 300 K", "program": "The DFT code and BoltzTraP2 26.3.1"}, "notes": ["A carrier's mass is the harmonic mean over directions.", "The distance to the next band is the least at one k-point, among the states within 0.1 eV of the edge.", "Coordinates of k are in the reciprocal axes of the conventional cell.", "The remaining notes are on the crystal's structure and ground state.", "In a wide-gap oxide of Ti, V, Nb, Ta, Mo or W, the gap in r²SCAN is typically 0 to 15% below the measured edge of absorption, by our tests."], "caution": "Some of these results are doubtful; see the notes after them.", "values": {"electron_mass_mₑ": 2.1, "electron_masses_by_direction_mₑ": {"at 14° from the normal to the ab plane": 1.6, "along b": 2.2, "at 14° from a": 2.5}, "electron_density_of_states_mass_mₑ": 2.1, "effective_density_of_conduction_states_at_300_K_per_cm3": 7.8e+19, "conduction_bottom_at": "Γ", "distance_to_the_next_conduction_band_eV": 0.02, "hole_mass_mₑ": 4.2, "hole_masses_by_direction_mₑ": {"at 20° from the normal to the ab plane": 3.7, "at 20° from a": 4.4, "along b": 4.8}, "hole_density_of_states_mass_mₑ": 12, "effective_density_of_valence_states_at_300_K_per_cm3": 1e+21, "valence_top_at": "near k = (0.4, 0.33, −0.4)", "distance_to_the_next_valence_band_eV": 0.0}, "structure": {"cell": {"a": 5.36, "b": 5.425, "c": 9.296, "beta": 125.08}, "sites": [["Ca", "4e", 0.2414, 0.0368, 0.749], ["Al", "2a", 0, 0, 0], ["Nb", "2d", 0.5, 0, 0.5], ["O", "4e", 0.1698, 0.2171, 0.4626], ["O", "4e", 0.2449, 0.7085, 0.462], ["O", "4e", 0.3171, 0.0164, 0.2449]], "relaxed_in": "r²SCAN", "starting_structure": "a calculated one from the Open Quantum Materials Database"}, "ground_state": {"method": "r²SCAN", "program": "dft", "energy_above_hull_meV_per_atom": 0, "magnetic_order": "none"}, "notes_on_the_results": {"on_the_method": {"known_error": "We have no test on bands as narrow as its holes', whose masses depend strongly on the functional, and whose real carriers often hop as small polarons, while in our tests the electrons' masses of 12 semiconductors were 8% off HSE06's."}}, "run_times": {"this_property": ["r²SCAN single point with band energies, 5 runs (20 atoms, 36 k-points): from 11 s (bands at 74 k-points) to 30 s (bands at 320 k-points) on 16 vCPUs, summing to 1.8 min.", "r²SCAN single point with band energies (20 atoms, 36 k-points, bands at 1 k-point): 4 s on 4 vCPUs (AMD EPYC).", "BoltzTraP2, band interpolation and Boltzmann transport (20 atoms, 12 bands, 593 irreducible k-points): 9 s on 4 vCPUs (Intel Xeon).", "Together these used 29 vCPU-minutes."]}}